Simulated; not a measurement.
{"series": "Core levels after adsorption of tBuCOOH on the close-packed faces of bare metals", "what_changes": "the metal", "about": "These values are gathered from the members' own records, and the series may have further members that aren't given here. A pair of members is compared in the methods that have both. The methods disagree on it if two put it in opposite orders, each by more than any stated margin, and it's otherwise too close to tell if one is within that margin. Signs are counted likewise. A percentage is null where the mean size is within the margin. Agreement between methods doesn't show that they're right.", "quantities": [{"quantity": "O 1s binding energy from the Fermi level, in eV", "methods_and_checks": ["Plane-wave PAW DFT in VASP 6.6.1, as the difference of total energies with and without a core hole, corrected on a surface for the hole's periodic images. Each functional takes the same structure, which r²SCAN+rVV10 in our DFT code relaxed, mostly from a learned potential's proposal. Each element's binding energies are tied to one measured line, so the functionals' agreement on their size shows little, and it's their changes between members that test them. The runs have a frozen core, and on our test molecules r²SCAN's 2p shifts of Al, Si, P and S were on average 6 to 7% larger than all-electron PySCF's, by up to 0.6 eV, and some metals' were off by as large a share or more. A small shift whose initial- and final-state parts nearly cancel can be off by a larger one. A member with unlike atoms of an element gives the sort that its note names. Unless the quantity names an element, that atom can be of another element from one member to the next, as the one that binds comes first. Outside metals each face has its own zero, its vacuum level, so a change of binding energy between faces includes that of their potentials, and spectra wouldn't show it as it stands. Members can differ in their site and coverage, and their own records have the known errors."], "members": [{"member": "bare Co(0001)", "note": "1s of O in tBuCOOH, bonded to C, and to 2 Co of the surface; its sort is unchecked against measurements", "r²SCAN": 532.62, "RPBE": 532.56, "PBEsol": 532.72}, {"member": "bare Cu(111)", "note": "1s of O in tBuCOOH, bonded to C, and to Cu of the surface; its sort is unchecked against measurements", "r²SCAN": 532.12, "RPBE": 532.0, "PBEsol": 532.08}, {"member": "bare Mo(110)", "note": "1s of O in tBuCOOH, bonded to C, and to 3 Mo of the surface; its sort is unchecked against measurements", "r²SCAN": 531.8, "RPBE": 531.81, "PBEsol": 532.03}, {"member": "bare Ru(0001)", "note": "1s of O in tBuCOOH, bonded to C, and to Ru of the surface; its sort is unchecked against measurements", "r²SCAN": 532.2, "RPBE": 532.09, "PBEsol": 532.19}], "agreement": {"margin": 0.1, "all methods": {"on_each_member's_sign": {"agree": 4, "disagree": 0}, "on_each_pair's_order": {"agree": 4, "disagree": 0, "too_close_to_tell": 2}}, "RPBE against r²SCAN": {"on_each_member's_sign": {"agree": 4, "disagree": 0}, "on_each_pair's_order": {"agree": 5, "disagree": 0, "too_close_to_tell": 1}, "mean_difference": -0.07, "mean_absolute_difference_as_percent_of_the_mean_size": 0.0, "mean_absolute_difference_in_changes_between_members_as_percent_of_their_mean_size": 17.3}, "PBEsol against r²SCAN": {"on_each_member's_sign": {"agree": 4, "disagree": 0}, "on_each_pair's_order": {"agree": 4, "disagree": 0, "too_close_to_tell": 2}, "mean_difference": 0.07, "mean_absolute_difference_as_percent_of_the_mean_size": 0.0, "mean_absolute_difference_in_changes_between_members_as_percent_of_their_mean_size": 36.2}}}, {"quantity": "shift from free tBuCOOH's O bonded to C, in eV", "methods_and_checks": ["Plane-wave PAW DFT in VASP 6.6.1, as the difference of total energies with and without a core hole, corrected on a surface for the hole's periodic images. Each functional takes the same structure, which r²SCAN+rVV10 in our DFT code relaxed, mostly from a learned potential's proposal. Each element's binding energies are tied to one measured line, so the functionals' agreement on their size shows little, and it's their changes between members that test them. The runs have a frozen core, and on our test molecules r²SCAN's 2p shifts of Al, Si, P and S were on average 6 to 7% larger than all-electron PySCF's, by up to 0.6 eV, and some metals' were off by as large a share or more. A small shift whose initial- and final-state parts nearly cancel can be off by a larger one. A member with unlike atoms of an element gives the sort that its note names. Unless the quantity names an element, that atom can be of another element from one member to the next, as the one that binds comes first. Outside metals each face has its own zero, its vacuum level, so a change of binding energy between faces includes that of their potentials, and spectra wouldn't show it as it stands. Members can differ in their site and coverage, and their own records have the known errors."], "members": [{"member": "bare Co(0001)", "note": "1s of O in tBuCOOH, bonded to C, and to 2 Co of the surface; counted from free tBuCOOH's O bonded to C; its sort is unchecked against measurements", "r²SCAN": -0.21, "RPBE": -0.39, "PBEsol": -0.09}, {"member": "bare Cu(111)", "note": "1s of O in tBuCOOH, bonded to C, and to Cu of the surface; counted from free tBuCOOH's O bonded to C; its sort is unchecked against measurements", "r²SCAN": -0.87, "RPBE": -1.12, "PBEsol": -0.91}, {"member": "bare Mo(110)", "note": "1s of O in tBuCOOH, bonded to C, and to 3 Mo of the surface; counted from free tBuCOOH's O bonded to C; its sort is unchecked against measurements", "RPBE": -1.47, "PBEsol": -1.14}, {"member": "bare Ru(0001)", "note": "1s of O in tBuCOOH, bonded to C, and to Ru of the surface; counted from free tBuCOOH's O bonded to C; its sort is unchecked against measurements", "r²SCAN": -0.59, "RPBE": -0.77, "PBEsol": -0.55}]}, {"quantity": "C 1s binding energy from the Fermi level, in eV", "methods_and_checks": ["Plane-wave PAW DFT in VASP 6.6.1, as the difference of total energies with and without a core hole, corrected on a surface for the hole's periodic images. Each functional takes the same structure, which r²SCAN+rVV10 in our DFT code relaxed, mostly from a learned potential's proposal. Each element's binding energies are tied to one measured line, so the functionals' agreement on their size shows little, and it's their changes between members that test them. The runs have a frozen core, and on our test molecules r²SCAN's 2p shifts of Al, Si, P and S were on average 6 to 7% larger than all-electron PySCF's, by up to 0.6 eV, and some metals' were off by as large a share or more. A small shift whose initial- and final-state parts nearly cancel can be off by a larger one. A member with unlike atoms of an element gives the sort that its note names. Unless the quantity names an element, that atom can be of another element from one member to the next, as the one that binds comes first. Outside metals each face has its own zero, its vacuum level, so a change of binding energy between faces includes that of their potentials, and spectra wouldn't show it as it stands. Members can differ in their site and coverage, and their own records have the known errors."], "members": [{"member": "bare Co(0001)", "note": "1s of C in tBuCOOH, bonded to 2 O and C; its sort is unchecked against measurements", "r²SCAN": 287.28, "RPBE": 287.16, "PBEsol": 287.34}, {"member": "bare Cu(111)", "note": "1s of C in tBuCOOH, bonded to 2 O and C; its sort is unchecked against measurements", "r²SCAN": 287.57, "RPBE": 287.35, "PBEsol": 287.47}, {"member": "bare Mo(110)", "note": "1s of C in tBuCOOH, bonded to 2 O and C, and to Mo of the surface; its sort is unchecked against measurements", "r²SCAN": 286.43, "RPBE": 286.41, "PBEsol": 286.57}, {"member": "bare Ru(0001)", "note": "1s of C in tBuCOOH, bonded to 2 O and C; its sort is unchecked against measurements", "r²SCAN": 287.39, "RPBE": 287.18, "PBEsol": 287.29}], "agreement": {"margin": 0.1, "all methods": {"on_each_member's_sign": {"agree": 4, "disagree": 0}, "on_each_pair's_order": {"agree": 5, "disagree": 0, "too_close_to_tell": 1}}, "RPBE against r²SCAN": {"on_each_member's_sign": {"agree": 4, "disagree": 0}, "on_each_pair's_order": {"agree": 5, "disagree": 0, "too_close_to_tell": 1}, "mean_difference": -0.142, "mean_absolute_difference_as_percent_of_the_mean_size": 0.0, "mean_absolute_difference_in_changes_between_members_as_percent_of_their_mean_size": 19.5}, "PBEsol against r²SCAN": {"on_each_member's_sign": {"agree": 4, "disagree": 0}, "on_each_pair's_order": {"agree": 5, "disagree": 0, "too_close_to_tell": 1}, "mean_difference": 0.0, "mean_absolute_difference_as_percent_of_the_mean_size": 0.0, "mean_absolute_difference_in_changes_between_members_as_percent_of_their_mean_size": 24.9}}}, {"quantity": "shift from free tBuCOOH's C bonded to 2 O and C, in eV", "methods_and_checks": ["Plane-wave PAW DFT in VASP 6.6.1, as the difference of total energies with and without a core hole, corrected on a surface for the hole's periodic images. Each functional takes the same structure, which r²SCAN+rVV10 in our DFT code relaxed, mostly from a learned potential's proposal. Each element's binding energies are tied to one measured line, so the functionals' agreement on their size shows little, and it's their changes between members that test them. The runs have a frozen core, and on our test molecules r²SCAN's 2p shifts of Al, Si, P and S were on average 6 to 7% larger than all-electron PySCF's, by up to 0.6 eV, and some metals' were off by as large a share or more. A small shift whose initial- and final-state parts nearly cancel can be off by a larger one. A member with unlike atoms of an element gives the sort that its note names. Unless the quantity names an element, that atom can be of another element from one member to the next, as the one that binds comes first. Outside metals each face has its own zero, its vacuum level, so a change of binding energy between faces includes that of their potentials, and spectra wouldn't show it as it stands. Members can differ in their site and coverage, and their own records have the known errors."], "members": [{"member": "bare Co(0001)", "note": "1s of C in tBuCOOH, bonded to 2 O and C; counted from free tBuCOOH's C bonded to 2 O and C; its sort is unchecked against measurements", "r²SCAN": -2.29, "RPBE": -2.35, "PBEsol": -2.07}, {"member": "bare Cu(111)", "note": "1s of C in tBuCOOH, bonded to 2 O and C; counted from free tBuCOOH's C bonded to 2 O and C; its sort is unchecked against measurements", "r²SCAN": -2.16, "RPBE": -2.34, "PBEsol": -2.12}, {"member": "bare Mo(110)", "note": "1s of C in tBuCOOH, bonded to 2 O and C, and to Mo of the surface; counted from free tBuCOOH's C bonded to 2 O and C; its sort is unchecked against measurements", "r²SCAN": -3.52, "RPBE": -3.44, "PBEsol": -3.2}, {"member": "bare Ru(0001)", "note": "1s of C in tBuCOOH, bonded to 2 O and C; counted from free tBuCOOH's C bonded to 2 O and C; its sort is unchecked against measurements", "r²SCAN": -2.14, "RPBE": -2.26, "PBEsol": -2.04}], "agreement": {"margin": 0.1, "all methods": {"on_each_member's_sign": {"agree": 4, "disagree": 0}, "on_each_pair's_order": {"agree": 3, "disagree": 0, "too_close_to_tell": 3}}, "RPBE against r²SCAN": {"on_each_member's_sign": {"agree": 4, "disagree": 0}, "on_each_pair's_order": {"agree": 3, "disagree": 0, "too_close_to_tell": 3}, "mean_difference": -0.07, "mean_absolute_difference_as_percent_of_the_mean_size": 4.4, "mean_absolute_difference_in_changes_between_members_as_percent_of_their_mean_size": 19.7}, "PBEsol against r²SCAN": {"on_each_member's_sign": {"agree": 4, "disagree": 0}, "on_each_pair's_order": {"agree": 3, "disagree": 0, "too_close_to_tell": 3}, "mean_difference": 0.17, "mean_absolute_difference_as_percent_of_the_mean_size": 6.7, "mean_absolute_difference_in_changes_between_members_as_percent_of_their_mean_size": 22.5}}}, {"quantity": "shift from free tBuCOOH's O bonded to H and C, in eV", "methods_and_checks": ["Plane-wave PAW DFT in VASP 6.6.1, as the difference of total energies with and without a core hole, corrected on a surface for the hole's periodic images. Each functional takes the same structure, which r²SCAN+rVV10 in our DFT code relaxed, mostly from a learned potential's proposal. Each element's binding energies are tied to one measured line, so the functionals' agreement on their size shows little, and it's their changes between members that test them. The runs have a frozen core, and on our test molecules r²SCAN's 2p shifts of Al, Si, P and S were on average 6 to 7% larger than all-electron PySCF's, by up to 0.6 eV, and some metals' were off by as large a share or more. A small shift whose initial- and final-state parts nearly cancel can be off by a larger one. A member with unlike atoms of an element gives the sort that its note names. Unless the quantity names an element, that atom can be of another element from one member to the next, as the one that binds comes first. Outside metals each face has its own zero, its vacuum level, so a change of binding energy between faces includes that of their potentials, and spectra wouldn't show it as it stands. Members can differ in their site and coverage, and their own records have the known errors."], "members": [{"member": "bare Co(0001)", "note": "1s of O in tBuCOOH, bonded to H and C; counted from free tBuCOOH's O bonded to H and C; its sort is unchecked against measurements", "r²SCAN": -1.21, "PBEsol": -1.21}, {"member": "bare Cu(111)", "note": "1s of O in tBuCOOH, bonded to H and C; counted from free tBuCOOH's O bonded to H and C; its sort is unchecked against measurements", "r²SCAN": -1.44, "RPBE": -1.63, "PBEsol": -1.49}, {"member": "bare Mo(110)", "note": "1s of O in tBuCOOH, bonded to H and C, and to Mo of the surface; counted from free tBuCOOH's O bonded to H and C; its sort is unchecked against measurements", "r²SCAN": -1.77, "RPBE": -1.85, "PBEsol": -1.61}, {"member": "bare Ru(0001)", "note": "1s of O in tBuCOOH, bonded to H and C; counted from free tBuCOOH's O bonded to H and C; its sort is unchecked against measurements", "r²SCAN": -1.6, "RPBE": -1.74, "PBEsol": -1.59}]}, {"quantity": "shift from free tBuCOOH's C bonded to 3 H and C, in eV", "methods_and_checks": ["Plane-wave PAW DFT in VASP 6.6.1, as the difference of total energies with and without a core hole, corrected on a surface for the hole's periodic images. Each functional takes the same structure, which r²SCAN+rVV10 in our DFT code relaxed, mostly from a learned potential's proposal. Each element's binding energies are tied to one measured line, so the functionals' agreement on their size shows little, and it's their changes between members that test them. The runs have a frozen core, and on our test molecules r²SCAN's 2p shifts of Al, Si, P and S were on average 6 to 7% larger than all-electron PySCF's, by up to 0.6 eV, and some metals' were off by as large a share or more. A small shift whose initial- and final-state parts nearly cancel can be off by a larger one. A member with unlike atoms of an element gives the sort that its note names. Unless the quantity names an element, that atom can be of another element from one member to the next, as the one that binds comes first. Outside metals each face has its own zero, its vacuum level, so a change of binding energy between faces includes that of their potentials, and spectra wouldn't show it as it stands. Members can differ in their site and coverage, and their own records have the known errors."], "members": [{"member": "bare Co(0001)", "note": "1s of C in tBuCOOH, bonded to 3 H and C; counted from free tBuCOOH's C bonded to 3 H and C; its own record has a doubt; its sort is unchecked against measurements. With a hole in every cell the work function is under 2 eV, so the species probably draws too many electrons. Of its like atoms that share a line, only the one with the hole gives the shift. They differ in the gas, so a step to another member can include a change of atom.", "r²SCAN": 0.3, "RPBE": 0.03, "PBEsol": 0.21}, {"member": "bare Cu(111)", "note": "1s of C in tBuCOOH, bonded to 3 H and C; counted from free tBuCOOH's C bonded to 3 H and C; its own record has a doubt; its sort is unchecked against measurements. With a hole in every cell the work function is under 2 eV, so the species probably draws too many electrons. Of its like atoms that share a line, only the one with the hole gives the shift. They differ in the gas, so a step to another member can include a change of atom.", "r²SCAN": -0.74, "RPBE": -0.86, "PBEsol": -0.79}, {"member": "bare Mo(110)", "note": "1s of C in tBuCOOH, bonded to 3 H and C; counted from free tBuCOOH's C bonded to 3 H and C (the mean of 3 such atoms, at 290.60 eV in r²SCAN, which lie from 290.44 to 290.69); its sort is unchecked against measurements", "r²SCAN": -1.44, "RPBE": -1.54, "PBEsol": -1.4}, {"member": "bare Ru(0001)", "note": "1s of C in tBuCOOH, bonded to 3 H and C; counted from free tBuCOOH's C bonded to 3 H and C; its own record has a doubt; its sort is unchecked against measurements. With a hole in every cell the work function is under 2 eV, so the species probably draws too many electrons. Of its like atoms that share a line, only the one with the hole gives the shift. They differ in the gas, so a step to another member can include a change of atom.", "r²SCAN": 0.02, "RPBE": -0.14, "PBEsol": -0.03}], "agreement": {"margin": 0.1, "all methods": {"on_each_member's_sign": {"agree": 2, "disagree": 0, "too_close_to_tell": 2}, "on_each_pair's_order": {"agree": 6, "disagree": 0}}, "RPBE against r²SCAN": {"on_each_member's_sign": {"agree": 2, "disagree": 0, "too_close_to_tell": 2}, "on_each_pair's_order": {"agree": 6, "disagree": 0}, "mean_difference": -0.163, "mean_absolute_difference_as_percent_of_the_mean_size": 26.0, "mean_absolute_difference_in_changes_between_members_as_percent_of_their_mean_size": 9.2}, "PBEsol against r²SCAN": {"on_each_member's_sign": {"agree": 3, "disagree": 0, "too_close_to_tell": 1}, "on_each_pair's_order": {"agree": 6, "disagree": 0}, "mean_difference": -0.0375, "mean_absolute_difference_as_percent_of_the_mean_size": 9.2, "mean_absolute_difference_in_changes_between_members_as_percent_of_their_mean_size": 6.5}}}, {"quantity": "shift from free tBuCOOH's C bonded to 4 C, in eV", "methods_and_checks": ["Plane-wave PAW DFT in VASP 6.6.1, as the difference of total energies with and without a core hole, corrected on a surface for the hole's periodic images. Each functional takes the same structure, which r²SCAN+rVV10 in our DFT code relaxed, mostly from a learned potential's proposal. Each element's binding energies are tied to one measured line, so the functionals' agreement on their size shows little, and it's their changes between members that test them. The runs have a frozen core, and on our test molecules r²SCAN's 2p shifts of Al, Si, P and S were on average 6 to 7% larger than all-electron PySCF's, by up to 0.6 eV, and some metals' were off by as large a share or more. A small shift whose initial- and final-state parts nearly cancel can be off by a larger one. A member with unlike atoms of an element gives the sort that its note names. Unless the quantity names an element, that atom can be of another element from one member to the next, as the one that binds comes first. Outside metals each face has its own zero, its vacuum level, so a change of binding energy between faces includes that of their potentials, and spectra wouldn't show it as it stands. Members can differ in their site and coverage, and their own records have the known errors."], "members": [{"member": "bare Co(0001)", "note": "1s of C in tBuCOOH, bonded to 4 C; counted from free tBuCOOH's C bonded to 4 C; its own record has a doubt; its sort is unchecked against measurements. With a hole in every cell the work function is under 2 eV, so the species probably draws too many electrons.", "r²SCAN": -0.21, "RPBE": -0.31, "PBEsol": -0.19}, {"member": "bare Cu(111)", "note": "1s of C in tBuCOOH, bonded to 4 C; counted from free tBuCOOH's C bonded to 4 C; its own record has a doubt; its sort is unchecked against measurements. With a hole in every cell the work function is under 2 eV, so the species probably draws too many electrons.", "r²SCAN": -0.45, "RPBE": -0.58, "PBEsol": -0.52}, {"member": "bare Mo(110)", "note": "1s of C in tBuCOOH, bonded to 4 C; counted from free tBuCOOH's C bonded to 4 C; its sort is unchecked against measurements", "r²SCAN": -1.26, "RPBE": -1.33, "PBEsol": -1.17}, {"member": "bare Ru(0001)", "note": "1s of C in tBuCOOH, bonded to 4 C; counted from free tBuCOOH's C bonded to 4 C; its own record has a doubt; its sort is unchecked against measurements. With a hole in every cell the work function is under 2 eV, so the species probably draws too many electrons.", "r²SCAN": -0.4, "RPBE": -0.49, "PBEsol": -0.42}], "agreement": {"margin": 0.1, "all methods": {"on_each_member's_sign": {"agree": 4, "disagree": 0}, "on_each_pair's_order": {"agree": 5, "disagree": 0, "too_close_to_tell": 1}}, "RPBE against r²SCAN": {"on_each_member's_sign": {"agree": 4, "disagree": 0}, "on_each_pair's_order": {"agree": 5, "disagree": 0, "too_close_to_tell": 1}, "mean_difference": -0.0975, "mean_absolute_difference_as_percent_of_the_mean_size": 16.8, "mean_absolute_difference_in_changes_between_members_as_percent_of_their_mean_size": 5.9}, "PBEsol against r²SCAN": {"on_each_member's_sign": {"agree": 4, "disagree": 0}, "on_each_pair's_order": {"agree": 5, "disagree": 0, "too_close_to_tell": 1}, "mean_difference": 0.005, "mean_absolute_difference_as_percent_of_the_mean_size": 8.6, "mean_absolute_difference_in_changes_between_members_as_percent_of_their_mean_size": 16.3}}}, {"quantity": "shift from the substrate's own line, of a surface atom that the species has changed, in eV", "methods_and_checks": ["Plane-wave PAW DFT in VASP 6.6.1, as the difference of total energies with and without a core hole, corrected on a surface for the hole's periodic images. Each functional takes the same structure, which r²SCAN+rVV10 in our DFT code relaxed, mostly from a learned potential's proposal. Each element's binding energies are tied to one measured line, so the functionals' agreement on their size shows little, and it's their changes between members that test them. The runs have a frozen core, and on our test molecules r²SCAN's 2p shifts of Al, Si, P and S were on average 6 to 7% larger than all-electron PySCF's, by up to 0.6 eV, and some metals' were off by as large a share or more. A small shift whose initial- and final-state parts nearly cancel can be off by a larger one. A member with unlike atoms of an element gives the sort that its note names. Unless the quantity names an element, that atom can be of another element from one member to the next, as the one that binds comes first. Outside metals each face has its own zero, its vacuum level, so a change of binding energy between faces includes that of their potentials, and spectra wouldn't show it as it stands. Members can differ in their site and coverage, and their own records have the known errors."], "members": [{"member": "bare Co(0001)", "note": "2p3/2 of surface Co bonded to 9 Co, and to O of the species; its own record has a doubt; its sort is unchecked against measurements", "r²SCAN": -0.17, "RPBE": -0.24, "PBEsol": -0.24}, {"member": "bare Cu(111)", "note": "2p3/2 of surface Cu bonded to 9 Cu, and to O of the species; its sort is unchecked against measurements", "r²SCAN": -0.34, "RPBE": -0.34, "PBEsol": -0.34}, {"member": "bare Mo(110)", "note": "3d5/2 of surface Mo bonded to 10 Mo, and to O of the species; its sort is unchecked against measurements", "r²SCAN": -0.05, "RPBE": -0.07, "PBEsol": -0.05}, {"member": "bare Ru(0001)", "note": "3d5/2 of surface Ru bonded to 9 Ru, and to O of the species; its sort is unchecked against measurements", "r²SCAN": -0.12, "RPBE": -0.13, "PBEsol": -0.09}], "agreement": {"margin": 0.1, "all methods": {"on_each_member's_sign": {"agree": 2, "disagree": 0, "too_close_to_tell": 2}, "on_each_pair's_order": {"agree": 3, "disagree": 0, "too_close_to_tell": 3}}, "RPBE against r²SCAN": {"on_each_member's_sign": {"agree": 3, "disagree": 0, "too_close_to_tell": 1}, "on_each_pair's_order": {"agree": 3, "disagree": 0, "too_close_to_tell": 3}, "mean_difference": -0.025, "mean_absolute_difference_as_percent_of_the_mean_size": 14.7, "mean_absolute_difference_in_changes_between_members_as_percent_of_their_mean_size": 23.9}, "PBEsol against r²SCAN": {"on_each_member's_sign": {"agree": 2, "disagree": 0, "too_close_to_tell": 2}, "on_each_pair's_order": {"agree": 3, "disagree": 0, "too_close_to_tell": 3}, "mean_difference": -0.01, "mean_absolute_difference_as_percent_of_the_mean_size": 14.7, "mean_absolute_difference_in_changes_between_members_as_percent_of_their_mean_size": 32.6}}}]}